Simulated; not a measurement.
{"formula": "Nb2Ir2InSb", "space_group": "I-42d", "property": "Mössbauer parameters", "of": {"nucleus": "121Sb"}, "method": {"name": "r²SCAN", "program": "dft", "known_error": "In our tests its isomer shifts missed 16 measured ones by 0.5 mm/s on average, and its quadrupole couplings missed 83 measured ones of various elements, three of them Sb's, by 10% in the median."}, "notes": ["The parameters are for atoms at rest. Velocities are for the γ ray of 37.13 keV. The coupling is eQVzz, for the ground level's tabulated quadrupole moment Q of −543 mb (Stone, IAEA, INDC(NDS)-0833, 2021).", "The isomer shift is against InSb, from the density at the nucleus by a straight line that is fitted to the measured shifts of 16 sites. In our tests that line put InSb itself at +0.47 mm/s, and not at zero. How well it ranks similar crystals hasn't been tested.", "Spin–orbit coupling is left out, which can move the gradients at and beside Ir, In and Sb. In our tests it moved some heavy elements' by next to nothing, and Bi's in Bi₂Se₃ by over half.", "The remaining notes are on the crystal's structure and ground state.", "In an intermetallic compound, boride, carbide or silicide of a transition metal, the gap in r²SCAN can be too wide as well as too narrow."], "structure": {"cell": {"a": 6.198, "c": 12.418}, "sites": [["Nb", "8c", 0, 0, 0.2465], ["Ir", "8d", 0.2589, 0.25, 0.125], ["In", "4a", 0, 0, 0], ["Sb", "4b", 0, 0, 0.5]], "relaxed_in": "r²SCAN", "starting_structure": "a calculated one from the Open Quantum Materials Database"}, "values": {"sites": {"Sb": {"isomer_shift_mm_per_s": 3.0, "quadrupole_coupling_mm_per_s": -0.39, "Vzz_1e21_V_per_m2": 0.88, "asymmetry": 0, "Vzz_axis": "along c"}}}, "ground_state": {"method": "r²SCAN", "program": "dft", "energy_above_hull_meV_per_atom": 0, "magnetic_order": "none"}, "notes_on_the_results": {"notes": ["By Löwdin's projections, Sb's valence shell holds 1.49 s and 3.49 p electrons, of which the p orbital along the axis of Vzz holds 1.17 electrons, and the two across it 1.16 each on average. These counts move charge from anions to cations, so they compare only between sites with like neighbours, and to about 0.03 electron. In our tests an imbalance of under 0.2 electron followed the gradient poorly. In a few test crystals an s electron was worth about −19 mm/s of shift, and a p electron +1."]}, "run_times": {"this_property": ["r²SCAN single point with electric field gradients (12 atoms, 144 k-points): 17 s on 4 vCPUs (AMD EPYC).", "r²SCAN single point (12 atoms, 144 k-points): 28 s on 4 vCPUs (AMD EPYC).", "Together these used 3.0 vCPU-minutes."]}}